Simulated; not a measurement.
{"formula": "La6As3Se2S", "space_group": "C2/m", "property": "Bader charges", "method": {"name": "r²SCAN+rVV10, with Bader's analysis of the density", "program": "our DFT code", "known_error": "In our tests on over 100 crystals, our DFT code's and VASP's mean charges of an element differed by 0.01 e in the median, and by about 0.3 e at most, in perchlorates, where our DFT code's match a calculation with all the electrons."}, "notes": ["A Bader charge is not an oxidation state: in a salt it's usually smaller, and in an alloy it also counts how the atoms share the space.", "Our own script averages the atoms' charges, and gives any maximum of the density on a bond between two like atoms of a non-metal or metalloid to those atoms.", "Electrons between the atoms, as in an electride, count as an atom's unless the density has a maximum there."], "values": {"mean_charges_e": {"La": 1.62, "As": -1.78, "Se": -1.44, "S": -1.51}, "mean_basin_volumes_Å3": {"La": 23.1, "As": 34.6, "Se": 33.4, "S": 30.6}}, "structure": {"cell": {"a": 18.772, "b": 4.313, "c": 8.614, "beta": 103}, "sites": [["La", "4i", 0.1647, 0, 0.0879], ["La", "4i", 0.1655, 0, 0.5775], ["La", "4i", 0.4979, 0, 0.7474], ["As", "2a", 0, 0, 0], ["As", "4i", 0.3324, 0, 0.666], ["Se", "4i", 0.3337, 0, 0.1668], ["S", "2c", 0, 0, 0.5]], "relaxed_in": "r²SCAN+rVV10", "starting_structure": "a calculated one from the Alexandria database"}, "ground_state": {"method": "r²SCAN+rVV10", "program": "our DFT code", "energy_above_hull_meV_per_atom": 4, "magnetic_order": "none"}, "run_times": {"this_property": ["Our DFT code, r²SCAN+rVV10 single point with Bader charges (12 atoms, 288 k-points): 31 s on 16 vCPUs (AMD EPYC)."]}}